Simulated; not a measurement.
{"formula": "MnNi3Rh4", "space_group": "Pmma", "property": "electric field gradients and quadrupole couplings", "method": {"name": "r²SCAN", "program": "our DFT code", "known_error": "In our tests on 74 crystals, none a known magnet or with a U, 83 quadrupole couplings lay typically 10% from the measured ones, but small ones can be far off, and in four salts with nearly degenerate d orbitals Fe's Mössbauer splittings were mostly 1.6 to 3 times too large."}, "notes": ["The gradients are for atoms at rest. Vzz is the tensor's principal value of largest size. A coupling is the size of eQVzz/h, for the isotope's tabulated quadrupole moment Q (Stone, IAEA, INDC(NDS)-0833, 2021). A site's number counts its element's sites in the structure's order.", "The remaining notes are on the crystal's structure and ground state.", "r²SCAN can give a metal moments that are too large, or that the real one lacks, and can choose the wrong order."], "caution": "Some of these results are doubtful; see the notes after them.", "values": {"sites": {"Mn": {"Vzz_1e21_V_per_m2": -0.91, "asymmetry": 0.41, "isotope": "55Mn", "quadrupole_coupling_size_MHz": 7.3, "highest_NQR_line_MHz": 2.12}, "Ni1": {"Vzz_1e21_V_per_m2": 0.61, "asymmetry": 0.29, "isotope": "61Ni", "quadrupole_coupling_size_MHz": 2.4, "highest_NQR_line_MHz": 1.22}, "Ni2": {"Vzz_1e21_V_per_m2": 1.6, "asymmetry": 0.44, "isotope": "61Ni", "quadrupole_coupling_size_MHz": 6.26, "highest_NQR_line_MHz": 3.23}, "Ni3": {"Vzz_1e21_V_per_m2": 0.89, "asymmetry": 0.44, "isotope": "61Ni", "quadrupole_coupling_size_MHz": 3.5, "highest_NQR_line_MHz": 1.81}, "Rh1": {"Vzz_1e21_V_per_m2": -2.09, "asymmetry": 0.47}, "Rh2": {"Vzz_1e21_V_per_m2": -1.87, "asymmetry": 0.66}}}, "structure": {"cell": {"a": 8.528, "b": 5.337, "c": 4.469}, "sites": [["Mn", "2a", 0, 0, 0], ["Ni", "2b", 0, 0.5, 0], ["Ni", "2e", 0.25, 0, 0.3548], ["Ni", "2f", 0.25, 0.5, 0.3416], ["Rh", "4h", 0, 0.2533, 0.5], ["Rh", "4k", 0.25, 0.2528, 0.8564]], "relaxed_in": "r²SCAN", "starting_structure": "a calculated one from the Alexandria database"}, "ground_state": {"method": "r²SCAN", "program": "our DFT code", "energy_above_hull_meV_per_atom": 59, "magnetic_order": "ferrimagnetic"}, "notes_on_the_results": {"notes": ["At Mn, a coarser mesh of k-points changes the gradient by 8%.", "By Löwdin's projections, Mn's d orbitals hold 5.58 electrons, and dxy + dx²−y² − (dxz + dyz)/2 − dz² is −0.01, with z along the axis of Vzz. These counts move charge from anions to cations, so they compare only between sites with like neighbours, and to about 0.03 electron. A positive imbalance makes Vzz more positive, but uneven p orbitals, which aren't counted, often outweigh it.", "The gradient at Ni1, Ni2 and Ni3 is less sure than the known error says. In our repeats of gradients over 0.3 × 10²¹ V/m² that passed our other checks, our DFT code's and VASP's sizes differed by over a quarter at 17 of 48 sites of Ni and 12 of 44 of Ir, against 4% of all others.", "At Ni1, Ni2, Ni3, Rh1 and Rh2, a coarser mesh of k-points may change the gradient by up to a quarter, or by 0.04 × 10²¹ V/m² where it is small.", "The gradients are those of the magnetic state, whose order, uneven filling of the orbitals or slight distortion can give a site a gradient or an asymmetry that the structure's symmetry forbids. Where it makes a site's atoms differ, the largest is given. Vzz runs from −0.91 to −0.58 at Mn. An NQR line leaves out the hyperfine field of that order, which would split it.", "The remaining notes are on the crystal's structure and ground state.", "In its magnetic order, a distortion shifts atoms by up to 0.04 Å, which is averaged out in the structure that is given."]}, "run_times": {"this_property": ["Our DFT code, r²SCAN single point with electric field gradients, 2 runs (32 atoms, spin-polarised): 2.4 min (128 k-points) and 5.9 min (240 k-points) on 16 vCPUs.", "Our DFT code, r²SCAN single point (32 atoms, 240 k-points, spin-polarised): 3.7 min on 16 vCPUs (AMD EPYC).", "Together these used 3.2 vCPU-hours."]}}